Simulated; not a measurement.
{"formula": "MnZr2TiS6", "space_group": "R3", "property": "electric field gradients and quadrupole couplings", "method": {"name": "r²SCAN", "program": "dft", "known_error": "In our tests on 74 crystals, none a known magnet or with a U, 83 quadrupole couplings lay typically 10% from the measured ones, but small ones can be far off, and in four salts with nearly degenerate d orbitals Fe's Mössbauer splittings were mostly 1.6 to 3 times too large."}, "notes": ["The gradients are for atoms at rest. Vzz is the tensor's principal value of largest size. A coupling is the size of eQVzz/h, for the isotope's tabulated quadrupole moment Q (Stone, IAEA, INDC(NDS)-0833, 2021). A site's number counts its element's sites in the structure's order.", "The remaining notes are on the crystal's structure and ground state.", "Without a U, r²SCAN can turn an insulating sulfide or selenide with moments into a metal, as r²SCAN did GaV₄S₈ in our tests, though most such metals had no gap in HSE06 either.", "r²SCAN can give a metal moments that are too large, or that the real one lacks, and can choose the wrong order."], "caution": "The crystal's structure or ground state is in some doubt; see the notes after the results.", "structure": {"cell": {"a": 6.316, "c": 17.599}, "sites": [["Mn", "3a", 0, 0, 0], ["Zr", "3a", 0, 0, 0.1832], ["Zr", "3a", 0, 0, 0.6861], ["Ti", "3a", 0, 0, 0.5071], ["S", "9b", 0.015, 0.3498, 0.2606], ["S", "9b", 0.0108, 0.682, 0.0946]], "relaxed_in": "r²SCAN", "starting_structure": "a calculated one from the Alexandria database"}, "values": {"sites": {"Mn": {"Vzz_1e21_V_per_m2": -0.36, "asymmetry": 0.45, "Vzz_axis": "at 53° to its shortest bond (to S)", "isotope": "55Mn", "quadrupole_coupling_size_MHz": 2.88, "highest_NQR_line_MHz": 0.834}, "Zr1": {"Vzz_1e21_V_per_m2": -1.9, "asymmetry": 0.14, "isotope": "91Zr", "quadrupole_coupling_size_MHz": 8.11, "highest_NQR_line_MHz": 2.42}, "Zr2": {"Vzz_1e21_V_per_m2": -2.72, "asymmetry": 0.21, "isotope": "91Zr", "quadrupole_coupling_size_MHz": 11.6, "highest_NQR_line_MHz": 3.45}, "Ti": {"Vzz_1e21_V_per_m2": -3.83, "asymmetry": 0.35, "isotope": "49Ti", "quadrupole_coupling_size_MHz": 22.9, "highest_NQR_line_MHz": 4.84}, "S1": {"Vzz_1e21_V_per_m2": -3.49, "asymmetry": 0.64, "isotope": "33S", "quadrupole_coupling_size_MHz": 5.86, "highest_NQR_line_MHz": 3.13}, "S2": {"Vzz_1e21_V_per_m2": -3.53, "asymmetry": 0.7, "isotope": "33S", "quadrupole_coupling_size_MHz": 5.92, "highest_NQR_line_MHz": 3.2}}}, "ground_state": {"method": "r²SCAN", "program": "dft", "energy_above_hull_meV_per_atom": 77, "magnetic_order": "ferrimagnetic", "kind_of_order_is_decided_in_this_method": false}, "notes_on_the_results": {"notes": ["By Löwdin's projections, Mn's d orbitals hold 5.39 electrons, and dxy + dx²−y² − (dxz + dyz)/2 − dz² is −0.02, with z along the axis of Vzz. These counts move charge from anions to cations, so they compare only between sites with like neighbours, and to about 0.03 electron. A positive imbalance makes Vzz more positive, but uneven p orbitals, which aren't counted, often outweigh it.", "At Zr1, Zr2, Ti, S1 and S2, a coarser mesh of k-points may change the gradient by up to a quarter, or by 0.04 × 10²¹ V/m² where it is small.", "The gradients are those of the magnetic state, whose order, uneven filling of the orbitals or slight distortion can give a site a gradient or an asymmetry that the structure's symmetry forbids. Where it makes a site's atoms differ, the largest is given. Vzz runs from −3.49 to −3.05 at S1 and from −3.53 to −3.20 at S2. An NQR line leaves out the hyperfine field of that order, which would split it.", "The remaining notes are on the crystal's structure and ground state.", "The magnetic order is undecided, since the states that were compared may fill their orbitals differently.", "A distortion to a lower symmetry strains the crystal by up to 0.3% and shifts atoms by up to 0.05 Å, which is averaged out in the structure that is given."]}, "run_times": {"this_property": ["r²SCAN single point with electric field gradients, 2 runs (10 atoms, spin-polarised): 1.8 min (900 k-points) and 4.0 min (2,028 k-points) on 16 vCPUs (AMD EPYC).", "r²SCAN single point (10 atoms, 448 k-points, spin-polarised): 61 s on 16 vCPUs (AMD EPYC).", "Together these used 1.8 vCPU-hours."]}}